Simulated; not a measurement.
{"formula": "Ga7AlAs8", "space_group": "F-43m", "property": "a dopant's or impurity's charge states, levels and formation energy", "of": {"defect": "P on Ga's site", "site": ["Ga", "4a", 0, 0, 0]}, "series": ["Guests on Ga's site in Ga7AlAs8 (F-43m)", "P on Ga's site in different crystals"], "results": {"r²SCAN": {"method": {"name": "r²SCAN supercell at one k-point, searched from several starting structures in PBEsol, corrected for its size, and set against HSE06's band edges, with the energies of the states that are stable or nearly so from a larger supercell of 128 atoms at four k-points", "program": "VASP 6.6.1 for the supercells and the alignment of the band edges, and our DFT code for the host's permittivities, gap in HSE06 and competing phases, with our own scripts for the search, the relaxations and the size correction", "known_error": "As it's run here, against 16 measured levels of s and p elements on a site (12 in Si or Ge), this method was 0.09 eV off on average, or 7% of the gap (34% at worst), where guessing mid-gap is 31% off. That passed our mark. It gave no value for 2 more. The tests of the method as it's run here weren't blind: the calculation, and our rules for which values count, were refined after results on those cases had been seen, though nothing was fitted to them. Formation energies were checked only for 8 interstitial 3d metals in Si, and were 0.43 eV (16%) from measured ones on average, and mostly too low.", "formation_energies": "They are VASP's, all lowered by 0.01 eV, which is our DFT code's difference from it on single points at a charge of +1, each with its own elements. That is because VASP's PAW files here are lighter."}, "values": {"host_band_gap_in_HSE06_eV": 1.48, "stable_charges": [2, 1, 0], "transition_levels": [{"charges": "+2/+1", "above_valence_band_eV": 0.6, "below_conduction_band_eV": 0.89}, {"charges": "+1/0", "above_valence_band_eV": 0.97, "below_conduction_band_eV": 0.52}], "formation_energy_with_fermi_level_at_valence_band_top_eV": {"+2": 0.7, "+1": 1.3, "0": 2.27, "-1": 4.18}, "formation_energy_with_fermi_level_in_mid_gap_eV": 2.04, "growth_for_these_energies": {"favours_the_defect": "most", "chemical_potentials_from_elements_at_0_K_eV": {"P": -0.24, "Ga": -0.9}, "in_equilibrium_with": ["elemental As", "solid GaAs from the Materials Project", "solid AlAs from the Materials Project", "solid AlP from the Materials Project"]}, "unpaired_electrons": {"+2": 0, "+1": 1, "0": 0}, "capture_of_a_carrier": {"check_of_the_relaxation_energy": {"method": "r²SCAN in VASP, on its own structures, corrected for each cell's size", "in_the_first_supercell_at_one_k_point_eV": 0.19, "in_128_atoms_with_four_k_points_eV": 0.17}, "charge_before": 2, "captures": "electron", "zero_phonon_line_eV": 0.89, "relaxation_energy_eV": 0.19, "mean_phonon_energy_meV": 22, "huang_rhys_factor": 8.5, "classical_barrier_to_nonradiative_capture_eV": 0.64, "emission_peak_if_radiative_eV": 0.7, "emission_width_at_300_K_eV": 0.24}}, "bader_charges": {"method": "Bader's partition of r²SCAN's density in our DFT code, on VASP's structures and spins, in units of e. They are usually much smaller than formal charges.", "by_the_cell's_charge": {"+2": {"guest": -0.12, "atom_that_it_replaces": 0.77, "nearest_neighbours": [{"element": "As", "count": 4, "mean_charge": -0.42, "in_the_perfect_crystal": -0.77}]}, "+1": {"guest": -0.05, "atom_that_it_replaces": 0.77, "nearest_neighbours": [{"element": "As", "count": 4, "mean_charge": -0.49, "in_the_perfect_crystal": -0.77}]}, "0": {"guest": 0.01, "atom_that_it_replaces": 0.77, "nearest_neighbours": [{"element": "As", "count": 4, "mean_charge": -0.57, "in_the_perfect_crystal": -0.77}]}}}, "second_code": {"method": "Our DFT code repeated the stable states in r²SCAN as single points on VASP's structures and spins, with its own PAW files and its own energies of the elements. It then searched each for a lower electronic state, with the spin free and the atoms held. The structures, the band edges, any change in a larger supercell and any hydrogen-like estimate are taken from the first calculation, so those aren't checked.", "levels_above_valence_band": {"(+2/+1)": {"VASP_eV": 0.6, "dft_eV": 0.61, "difference_as_percent_of_the_gap": 0.9}, "(+1/0)": {"VASP_eV": 0.97, "dft_eV": 0.97, "difference_as_percent_of_the_gap": 0.1}}, "formation_energy_from_the_elements_in_mid_gap": {"VASP_eV": 2.71, "dft_eV": 2.7, "difference_as_percent": -0.4}, "search_by_charge": {"+2": "It found no state more than 0.05 eV lower.", "+1": "It found no state more than 0.05 eV lower.", "0": "It found no state more than 0.05 eV lower."}}, "g0w0": {"method": "Our DFT code ran G₀W₀ from r²SCAN, without spin–orbit coupling, on the host's own cell, with a k-mesh of 2×2×2, and on the defect's closed shells, with the supercell's 64 sites and one k-point. A closed shell's quasiparticle gives the level with the atoms held, and our own code corrects that for the cell's size, taking its charge as a point. VASP's energy of the relaxation that follows is added where an electron leaves, and subtracted where one arrives. A level that takes several electrons at once is the mean of its steps. These levels weren't converged in the cell's size or checked against measurements, and a d or f level can depend strongly on the functional from which G₀W₀ starts.", "host's_gap_eV": 1.55, "levels": {"(+2/+1)": {"r²SCAN's_level_as_percent_of_HSE06's_gap": 40, "G₀W₀'s_level_above_its_valence_band_eV": 0.72, "as_percent_of_its_gap": 47, "steps": [{"from_charge": 2, "to_charge": 1, "G₀W₀'s_level_with_the_atoms_held_eV": 0.84, "r²SCAN's_relaxation_energy_eV": 0.19, "change_in_a_larger_supercell_eV": 0.07}]}, "(+1/0)": {"r²SCAN's_level_as_percent_of_HSE06's_gap": 65, "G₀W₀'s_level_above_its_valence_band_eV": 1.02, "as_percent_of_its_gap": 66, "steps": [{"from_charge": 0, "to_charge": 1, "G₀W₀'s_level_with_the_atoms_held_eV": 0.74, "r²SCAN's_relaxation_energy_eV": 0.16, "change_in_a_larger_supercell_eV": 0.12}]}}}}, "HSE06": {"method": {"name": "HSE06 supercell at one k-point, with the atoms relaxed from where r²SCAN left them after a search in PBEsol, and corrected for its size, with r²SCAN's changes of energy in a larger supercell of 128 atoms at four k-points", "program": "Our DFT code, after the semilocal runs in VASP 6.6.1, with our own scripts for the search, the relaxations and the size correction", "known_error": "As it's run here, against 18 measured levels of s and p elements on a site (13 in Si or Ge), this method was 0.08 eV off on average, or 9% of the gap (36% at worst), and mostly too high, where guessing mid-gap is 32% off. That passed our mark. The tests of the method as it's run here weren't blind: the calculation, and our rules for which values count, were refined after results on those cases had been seen, though nothing was fitted to them."}, "values": {"host_band_gap_eV": 1.48, "stable_charges": [2, 1, 0], "transition_levels": [{"charges": "+2/+1", "above_valence_band_eV": 0.72, "below_conduction_band_eV": 0.76}, {"charges": "+1/0", "above_valence_band_eV": 1.05, "below_conduction_band_eV": 0.44}]}}, "DD-RSH-CAM": {"method": {"name": "DD-RSH-CAM supercell at one k-point, with the atoms relaxed from where r²SCAN left them after a search in PBEsol, and corrected for its size, with r²SCAN's changes of energy in a larger supercell of 128 atoms at four k-points", "program": "Our DFT code, after the semilocal runs in VASP 6.6.1, with our own scripts for the search, the relaxations and the size correction", "known_error": "As it's run here, against 16 measured levels of s and p elements on a site (13 in Si or Ge), this method was 0.10 eV off on average, or 10% of the gap (42% at worst), and mostly too high, where guessing mid-gap is 31% off. That passed our mark. It gave no value for 2 more. The tests of the method as it's run here weren't blind: the calculation, and our rules for which values count, were refined after results on those cases had been seen, though nothing was fitted to them."}, "values": {"host_band_gap_eV": 1.71, "stable_charges": [2, 1, 0], "transition_levels": [{"charges": "+2/+1", "above_valence_band_eV": 0.75, "below_conduction_band_eV": 0.96}, {"charges": "+1/0", "above_valence_band_eV": 1.07, "below_conduction_band_eV": 0.64}], "capture_of_a_carrier": {"check_of_the_relaxation_energy": {"method": "r²SCAN in VASP, on its own structures, corrected for each cell's size", "in_the_first_supercell_at_one_k_point_eV": 0.19, "in_128_atoms_with_four_k_points_eV": 0.17}, "charge_before": 2, "captures": "electron", "zero_phonon_line_eV": 0.96, "relaxation_energy_eV": 0.19, "mean_phonon_energy_meV": 23, "huang_rhys_factor": 8.0, "classical_barrier_to_nonradiative_capture_eV": 0.79, "emission_peak_if_radiative_eV": 0.77, "emission_width_at_300_K_eV": 0.24}}}}, "formation_energy_from_the_elements_in_mid_gap": {"about": "The guest comes from its element at 0 K, and any atom that it replaces returns to its own, so no compound limits their chemical potentials. The Fermi level is in the middle of HSE06's gap, and each method has its own lowest charge there. The elements have r²SCAN's structures and magnetic orders in each method, but for weak moments and moves worth under 0.05 eV, and any change that r²SCAN found in a larger supercell is added in each. Unless it's noted otherwise, the r²SCAN and rev-vdW-DF2 values are VASP's, shifted by our DFT code's difference from it on single points in r²SCAN. The HSE06 value comes from the same code and supercells as its levels, with no dispersion forces. The rev-vdW-DF2 value comes from single points in VASP on r²SCAN's structures and spins, at each charge within 0.5 eV of the lowest in r²SCAN. HSE06's and rev-vdW-DF2's formation energies haven't been checked against measurements.", "r²SCAN": {"program": "VASP, shifted towards our DFT code", "charge": 1, "energy_eV": 2.7}, "HSE06": {"program": "our DFT code", "charge": 1, "energy_eV": 2.73, "by_charge_with_fermi_level_at_valence_band_top_eV": {"+2": 1.26, "+1": 1.99, "0": 3.03}}, "rev-vdW-DF2": {"program": "VASP, shifted towards our DFT code", "charge": 1, "energy_eV": 2.28}, "agreement": {"on_the_sign": "they agree", "spread_eV": 0.45, "spread_as_percent_of_the_mean_size": 18}}, "explaining_quantities": {"about": "These are for the first supercell, and the charges that came out stable, except those whose energy is only an estimate. Each functional relaxes from the last one's structure, and stops once it's predicted to gain under 8 meV more (16 in r²SCAN, after its first step), so distances may be a few hundredths of an Å off its own minimum, or still the last one's. One k-point can split bonds that should be equal, by as much as 6% for a soft centre in a narrow gap, and so a splitting of that size doesn't show a real distortion. A guest's move off its site may be false too. Orbitals are Kohn–Sham ones at the supercell's one k-point, which misses the band edges, and count from that functional's own valence-band top with no correction for the cell's charge, so they aren't transition levels. The nearest atoms needn't all be bonded.", "host_band_edges_on_r²SCAN's_structure_with_the_mean_potentials_aligned": {"r²SCAN": {"valence_band_top_eV": 0.0, "conduction_band_bottom_eV": 1.06}, "HSE06": {"valence_band_top_eV": -0.17, "conduction_band_bottom_eV": 1.31}}, "host_static_permittivity_in_r²SCAN_principal_values": [13.1, 13.1, 13.1], "r²SCAN": {"moments_and_shares": "within VASP's atomic spheres", "nearest_atoms_of_the_replaced_atom_Å": {"As": [2.45, 2.46, 2.46, 2.46]}, "by_charge": {"+2": {"no_atom_moved_in_this_functional": true, "nearest_atoms_Å": {"As": [2.38, 2.39, 2.39, 2.39]}, "guest_off_its_site_Å": 0.01, "largest_move_of_a_host_atom_Å": 0.07, "the_cell's_moment_μB": 0, "highest_filled_orbital": {"eV": -0.3, "percent_on_the_guest": 0}, "lowest_empty_orbital": {"eV": 0.79, "percent_on_the_guest": 17}}, "+1": {"no_atom_moved_in_this_functional": true, "nearest_atoms_Å": {"As": [2.41, 2.43, 2.44, 2.45]}, "guest_off_its_site_Å": 0.07, "largest_move_of_a_host_atom_Å": 0.12, "the_cell's_moment_μB": 1, "moment_on_the_guest_μB": 0.1, "highest_filled_orbital": {"eV": 0.52, "percent_on_the_guest": 17}, "lowest_empty_orbital": {"eV": 0.92, "percent_on_the_guest": 16}}, "0": {"nearest_atoms_Å": {"As": [2.45, 2.5, 2.5, 2.5]}, "guest_off_its_site_Å": 0.18, "largest_move_of_a_host_atom_Å": 0.19, "the_cell's_moment_μB": 0, "highest_filled_orbital": {"eV": 0.63, "percent_on_the_guest": 16}, "lowest_empty_orbital": {"eV": 1.65, "percent_on_the_guest": 3}}}}, "HSE06": {"moments_and_shares": "Hirshfeld's and Voronoi's, in our DFT code", "nearest_atoms_of_the_replaced_atom_Å": {"As": [2.45, 2.46, 2.46, 2.46]}, "by_charge": {"+2": {"no_atom_moved_in_this_functional": true, "nearest_atoms_Å": {"As": [2.38, 2.39, 2.39, 2.39]}, "guest_off_its_site_Å": 0.01, "largest_move_of_a_host_atom_Å": 0.07, "the_cell's_moment_μB": 0, "highest_filled_orbital": {"eV": -0.33, "percent_on_the_guest": 1}, "lowest_empty_orbital": {"eV": 1.21, "percent_on_the_guest": 12}}, "+1": {"no_atom_moved_in_this_functional": true, "nearest_atoms_Å": {"As": [2.41, 2.43, 2.44, 2.45]}, "guest_off_its_site_Å": 0.07, "largest_move_of_a_host_atom_Å": 0.12, "the_cell's_moment_μB": 1, "moment_on_the_guest_μB": 0.13, "highest_filled_orbital": {"eV": 0.67, "percent_on_the_guest": 14}, "lowest_empty_orbital": {"eV": 1.3, "percent_on_the_guest": 12}}, "0": {"nearest_atoms_Å": {"As": [2.43, 2.5, 2.5, 2.5]}, "guest_off_its_site_Å": 0.19, "largest_move_of_a_host_atom_Å": 0.21, "the_cell's_moment_μB": 0, "highest_filled_orbital": {"eV": 0.73, "percent_on_the_guest": 14}, "lowest_empty_orbital": {"eV": 2.06, "percent_on_the_guest": 2}}}}, "DD-RSH-CAM": {"moments_and_shares": "Hirshfeld's and Voronoi's, in our DFT code", "nearest_atoms_of_the_replaced_atom_Å": {"As": [2.46, 2.46, 2.46, 2.46]}, "by_charge": {"+2": {"nearest_atoms_Å": {"As": [2.37, 2.37, 2.37, 2.37]}, "guest_off_its_site_Å": 0.01, "largest_move_of_a_host_atom_Å": 0.09, "the_cell's_moment_μB": 0, "highest_filled_orbital": {"eV": -0.33, "percent_on_the_guest": 1}, "lowest_empty_orbital": {"eV": 1.28, "percent_on_the_guest": 12}}, "+1": {"no_atom_moved_in_this_functional": true, "nearest_atoms_Å": {"As": [2.41, 2.43, 2.44, 2.45]}, "guest_off_its_site_Å": 0.07, "largest_move_of_a_host_atom_Å": 0.12, "the_cell's_moment_μB": 1, "moment_on_the_guest_μB": 0.13, "highest_filled_orbital": {"eV": 0.64, "percent_on_the_guest": 14}, "lowest_empty_orbital": {"eV": 1.34, "percent_on_the_guest": 12}}, "0": {"nearest_atoms_Å": {"As": [2.42, 2.48, 2.48, 2.48]}, "guest_off_its_site_Å": 0.19, "largest_move_of_a_host_atom_Å": 0.23, "the_cell's_moment_μB": 0, "highest_filled_orbital": {"eV": 0.71, "percent_on_the_guest": 14}, "lowest_empty_orbital": {"eV": 2.17, "percent_on_the_guest": 2}}}}}, "structure": {"host": {"relaxed_in": "r²SCAN", "relaxed_by": "our DFT code", "cell": {"a": 11.34}, "sites": [["Ga", "4a", 0, 0, 0], ["Ga", "24g", 0.0002, 0.25, 0.25], ["Al", "4b", 0.5, 0.5, 0.5], ["As", "16e", 0.3751, 0.3751, 0.3751], ["As", "16e", 0.875, 0.875, 0.875]], "starting_structure": "an ordered model of a disordered alloy, made by putting other elements into a structure from the Materials Project or the Crystallography Open Database and relaxing it with the learned potential PET-OMat"}, "defect_in_r²SCAN": {"supercell_vectors_Å": [[0.0, 11.34, 0.0], [-11.34, 0.0, 0.0], [0.0, 0.0, 11.34]], "the_16_nearest_atoms_from_the_guest_by_charge_Å": {"+2": [["As", 1.37, 1.37, -1.38], ["As", -1.39, -1.39, -1.37], ["As", -1.39, 1.37, 1.39], ["As", 1.37, -1.39, 1.39], ["Ga", 2.83, 0.05, 2.84], ["Ga", 0.06, 2.83, 2.84], ["Ga", -2.84, 2.83, -0.06], ["Ga", 2.83, -2.84, -0.06], ["Ga", 0.05, -2.84, -2.83], ["Ga", -2.84, 0.06, -2.83], ["Ga", 2.84, 2.84, 0.05], ["Ga", -0.06, 2.84, -2.84], ["Ga", 2.84, -0.06, -2.85], ["Ga", -2.85, -2.85, 0.07], ["Ga", -2.85, -0.07, 2.85], ["Ga", -0.07, -2.85, 2.85]], "+1": [["As", 1.39, 1.39, -1.39], ["As", -1.36, 1.5, 1.36], ["As", 1.5, -1.36, 1.36], ["As", -1.36, -1.36, -1.51], ["Ga", -2.79, 0.03, 2.79], ["Ga", 0.03, -2.79, 2.79], ["Ga", -2.79, -2.79, -0.03], ["Ga", -2.81, 2.9, -0.08], ["Ga", 2.9, -2.81, -0.08], ["Ga", 0.08, 2.9, 2.81], ["Ga", 2.9, 0.08, 2.81], ["Ga", 0.08, -2.81, -2.9], ["Ga", -2.81, 0.08, -2.9], ["Ga", 2.86, 2.86, 0.01], ["Ga", 2.86, -0.01, -2.86], ["Ga", -0.01, 2.86, -2.86]], "0": [["As", 1.41, 1.41, -1.41], ["As", -1.32, -1.32, -1.67], ["As", -1.32, 1.67, 1.32], ["As", 1.67, -1.32, 1.32], ["Ga", 0.16, -2.71, 2.71], ["Ga", -2.71, -2.71, -0.16], ["Ga", -2.71, 0.16, 2.71], ["Ga", 0.12, 3.0, 2.76], ["Ga", 0.12, -2.76, -3.0], ["Ga", -2.76, 0.12, -3.0], ["Ga", 3.0, 0.12, 2.76], ["Ga", 3.0, -2.76, -0.12], ["Ga", -2.76, 3.0, -0.12], ["Ga", 2.9, 2.9, -0.05], ["Ga", 2.9, 0.05, -2.9], ["Ga", 0.05, 2.9, -2.9]]}}}, "notes": {"on all the methods": ["Charges from +2 to −2 were calculated, in a supercell of 64 atoms whose images lie 11.3 Å apart. There, at one mean-value k-point, away from Γ, VASP relaxed 72 defect structures with PBEsol, and then, with r²SCAN, the best at each charge that the defect held. A relaxation stops, often at its first step in the second functional, once it is predicted to gain under 4 meV more in the first or 8 meV in the second (16 after its first step), and that gain is counted. One that runs out of steps may have up to 50 meV left. The size correction (after Kumagai and Oba) uses a static permittivity of 13.1. Of the structures in PBEsol, 24 began from random distortions on the reported site, at charges of +2, +1, 0 and −1, and three of these came to no usable end. Where PBEsol left other forms near the best there, the lowest few were relaxed in r²SCAN too. Last, four in PBEsol began from the best structure of a nearby charge. That stage found no clearly lower state that is counted. Each of two sites of Ga had its own search through the charges. The numbers here are for the site Ga1, on which the defect costs least in r²SCAN, to within 0.05 eV, at a charge of 0.", "The levels on the other site are only for information, and are from r²SCAN's energies in the first supercell, counted from HSE06's valence-band top. On Ga2 it costs 0.02 eV more in mid-gap, and has (+2/+1) at 0.50 eV; (+1/0) at 0.82 eV.", "Only the nearest neighbours are listed, so longer bonds may be left out.", "An element's sites are numbered in the order in which the structure lists them.", "Every value leaves out spin–orbit coupling, which in r²SCAN narrows the host's gap by 0.10 eV (10%).", "The host was relaxed with its symmetry kept. On a coarser k-mesh that both codes took, VASP's gap with the supercell's PAW files differs from our DFT code's in HSE06 by −0.015 eV (−1.0%), and in DD-RSH-CAM by −0.066 eV (−3.8%). The conduction-band bottom is set by our DFT code's gap, so depths below it from VASP's cells would change by as much against VASP's own.", "DD-RSH-CAM's share of exact exchange comes from the electronic permittivity in r²SCAN, and wasn't made self-consistent. Fitted to the screening in the random-phase approximation on r²SCAN's bands, its inverse range is 1.20 Å⁻¹.", "The search can still miss a lower structure. In 91 settled defects of a random sample, twelve further random starting structures at each charge that they held lowered the least energy at some Fermi level by over 0.1 eV in 11, in r²SCAN's first supercell. The median of those falls was 0.4 eV (17% of the gap), and the largest 1.9 eV. Counting unstable charges too, 27 of 424 states fell by over 0.1 eV. This record's values include no such further random structures.", "To scale any error here, 0.1 eV is 6.7% of this crystal's gap in HSE06. The tests and other runs of ours that the methods' notes cite mostly used earlier builds of the programs."], "on r²SCAN": ["Aligned by the mean electrostatic potential, HSE06's valence-band top lies 0.17 eV below r²SCAN's, and its conduction-band bottom 0.25 eV above r²SCAN's, whose gap is 1.06 eV with the supercell's settings. Unless it is said below, a deep level stays put while those edges move, so its depth changes by that edge's shift.", "With r²SCAN, VASP also relaxed the states that are stable or nearly so in a larger supercell, of 128 atoms whose images lie 16.0 Å apart, and corrected them likewise. That changed their energies by +0.05 eV at +2, +0.12 eV at +1, +0.24 eV at 0 and +0.37 eV at −1. In that cell they and the perfect crystal were last relaxed with four k-points in place of one, which by itself changed their energies by up to 0.09 eV, except that a state with a trapped or a widely spread carrier kept one, and takes that change from a state without it. The results include those changes, while the structures and the relaxation that follows a capture are the first cell's. Any other charge takes the change of the nearest one that was repeated. Counting from the valence-band top, the first cell alone gave (+2/+1) at 0.53 eV; (+1/0) at 0.85 eV. A still larger cell might move (+1/0) and the formation energy by up to as much again, either way.", "No negative state was found to be stable in the gap (though the crossing (0/−1) lies only 0.43 eV inside the conduction band).", "At a charge of +2, it has 4 As at 2.39 Å, where Ga had 4 As at 2.46 Å. At a charge of +1, with one unpaired electron and 62% of the atoms' spin on one P and three As, it has 4 As at 2.41 to 2.45 Å, where Ga had 4 As at 2.46 Å. At a charge of 0, it has 4 As at 2.45 to 2.50 Å, where Ga had 4 As at 2.46 Å.", "These energies put the crystal 2 meV per atom above its competing phases of other formulas, which is within the functional's error, so it is taken as level with them, which narrows the chemical potentials' range or fixes them.", "At a charge of +2 the defect can capture an electron from the conduction-band bottom, which frees 0.89 eV. The atoms then move, by 2.2 amu^½ Å in mass-weighted distance, and give 0.19 eV to phonons, so the emission peaks at 0.70 eV. Of that relaxation, 0.03 eV is the correction for the cell's size, mostly for the ions' polarisation beyond it. The motion and its forces are only those within the cell. By the forces that set off that motion, the phonons' mean energy is 22 meV, and so the Huang–Rhys factor is 8.5. That makes the band 0.15 eV wide at half its height in the cold, and 0.24 eV at 300 K. The two states' parabolas cross 0.64 eV up, which is the classical barrier to capture without light. Any error in HSE06's gap passes into these energies. Stiff modes rule the phonons' mean energy, so the Huang–Rhys factor is a lower bound. In our tests of an earlier version of this method in GaN, emission peaks were 0.15 to 0.9 eV too low, or 4 to 26% of its gap.", "With the Fermi level at the valence-band top, the formation energy is 6.37 eV at a charge of −2. By these runs that charge is never stable, and in a larger cell the defect may not keep it.", "At a charge of −1, where it isn't stable, the last carriers may be the band's own, which only so small a cell holds near the defect.", "The chemical potentials rest on energies at 0 K in r²SCAN, by our DFT code, of the elements, the host and any competing phases, each relaxed within its symmetry and searched for lower magnetic states in small cells. Those phases were picked from lists of known and predicted crystals by earlier calculations and learned potentials' estimates, so one may have been missed. Unmeasured cells that seem to be only the host with a little of the guest weren't counted."], "on HSE06": ["Our DFT code then relaxed the perfect cell and five of the defect's structures in HSE06, on the same lattice. The perfect cell's atoms hardly moved. The valence-band top and the gap of 1.48 eV are HSE06's by our DFT code for the crystal's own cell, whose atoms were relaxed likewise, but on a k-mesh and with its symmetry kept. That hardly changed the gap.", "At each structure's end our DFT code searched for a lower electronic state, with the net spin free. The atoms were held in that search, so it can miss a state that is lower only once they have moved. For the states that count it found none more than 0.03 eV lower.", "With r²SCAN, VASP also relaxed the states that are stable or nearly so in a larger supercell, of 128 atoms whose images lie 16.0 Å apart, and corrected them likewise. That changed their energies by +0.05 eV at +2, +0.12 eV at +1, +0.24 eV at 0 and +0.37 eV at −1. In that cell they and the perfect crystal were last relaxed with four k-points in place of one, which by itself changed their energies by up to 0.09 eV, except that a state with a trapped or a widely spread carrier kept one, and takes that change from a state without it. HSE06 wasn't run in that cell, and its energies at those charges are given the same changes. A still larger cell might move a level by up to as much again, either way. Any other charge takes the change of the nearest one that was repeated.", "As the Fermi level rises through the gap, the defect's charge goes from +2 to +1, then 0. (+2/+1) lies 0.72 eV above the valence-band top and 0.76 eV below the conduction-band bottom. (+1/0) lies 1.05 eV above the valence-band top and 0.44 eV below the conduction-band bottom. No negative state was found to be stable in the gap (though the crossing (0/−1) lies only 0.24 eV inside the conduction band).", "Counting from the valence-band top, the study from r²SCAN's energies, in the same gap, has (+2/+1) at 0.60 eV; (+1/0) at 0.97 eV.", "At a charge of +2, it has 4 As at 2.39 Å, where Ga had 4 As at 2.46 Å. At a charge of +1, with one unpaired electron and 56% of the atoms' spin on three As and one P, it has 4 As at 2.41 to 2.45 Å, where Ga had 4 As at 2.46 Å. At a charge of 0, it has 4 As at 2.43 to 2.50 Å, where Ga had 4 As at 2.46 Å.", "At a charge of −2 it can rearrange, but the best such structure that was found misses being stable by 0.77 eV where it comes nearest: it has 3 As at 2.41 Å, where Ga had 4 As at 2.46 Å (of which 1 As is now 3.29 Å away), and lies 1.1 Å off the site.", "The defect's own relaxation in HSE06 gained 0.00 eV at +2, 0.00 eV at +1, 0.00 eV at 0, 0.02 eV at −1 and 0.05 eV at −2.", "At a charge of +2 the defect can capture an electron from the conduction-band bottom, which frees 0.76 eV. The atoms then move, by 2.2 amu^½ Å in mass-weighted distance, and give 0.18 eV to phonons, so the emission peaks at 0.58 eV. Of that relaxation, 0.03 eV is the correction for the cell's size, mostly for the ions' polarisation beyond it. The motion and its forces are only those within the cell. By the forces that set off that motion, the phonons' mean energy is 23 meV, and so the Huang–Rhys factor is 8.0. That makes the band 0.15 eV wide at half its height in the cold, and 0.23 eV at 300 K. The two states' parabolas cross 0.47 eV up, which is the classical barrier to capture without light. Any error in HSE06's gap passes into these energies. Stiff modes rule the phonons' mean energy, so the Huang–Rhys factor is a lower bound. This hybrid's light, as it's calculated here, wasn't checked against measurement."], "on DD-RSH-CAM": ["Our DFT code then relaxed the perfect cell and five of the defect's structures in DD-RSH-CAM, on the same lattice. The perfect cell's atoms moved by up to 0.01 Å, which gained 0.00 eV, and the defect's structures were given the same moves beforehand. The valence-band top and the gap of 1.71 eV are DD-RSH-CAM's by our DFT code for the crystal's own cell, whose atoms were relaxed likewise, but on a k-mesh and with its symmetry kept. That hardly changed the gap. DD-RSH-CAM's share of exact exchange falls from 100% at short range to 9% at long range, which is the inverse of the crystal's electronic permittivity, and is half way between at 0.4 Å.", "At each structure's end our DFT code searched for a lower electronic state, with the net spin free. The atoms were held in that search, so it can miss a state that is lower only once they have moved. For the states that count it found none more than 0.03 eV lower.", "With r²SCAN, VASP also relaxed the states that are stable or nearly so in a larger supercell, of 128 atoms whose images lie 16.0 Å apart, and corrected them likewise. That changed their energies by +0.05 eV at +2, +0.12 eV at +1, +0.24 eV at 0 and +0.37 eV at −1. In that cell they and the perfect crystal were last relaxed with four k-points in place of one, which by itself changed their energies by up to 0.09 eV, except that a state with a trapped or a widely spread carrier kept one, and takes that change from a state without it. DD-RSH-CAM wasn't run in that cell, and its energies at those charges are given the same changes. A still larger cell might move a level by up to as much again, either way. Any other charge takes the change of the nearest one that was repeated.", "As the Fermi level rises through the gap, the defect's charge goes from +2 to +1, then 0. (+2/+1) lies 0.75 eV above the valence-band top and 0.96 eV below the conduction-band bottom. (+1/0) lies 1.07 eV above the valence-band top and 0.64 eV below the conduction-band bottom. No negative state was found to be stable in the gap (though the crossing (0/−1) lies only 0.06 eV inside the conduction band).", "Counting from the valence-band top, the study from r²SCAN's energies, in HSE06's gap of 1.5 eV, has (+2/+1) at 0.60 eV; (+1/0) at 0.97 eV. That puts (+2/+1) 0.89 eV and (+1/0) 0.52 eV below HSE06's conduction-band bottom.", "At a charge of +2, it has 4 As at 2.37 Å, where Ga had 4 As at 2.46 Å. At a charge of +1, with one unpaired electron and 56% of the atoms' spin on three As and one P, it has 4 As at 2.41 to 2.45 Å, where Ga had 4 As at 2.46 Å. At a charge of 0, it has 4 As at 2.42 to 2.48 Å, where Ga had 4 As at 2.46 Å.", "At a charge of −2 it can rearrange, but the best such structure that was found misses being stable by 0.39 eV where it comes nearest: it has 3 As at 2.41 Å, where Ga had 4 As at 2.46 Å (of which 1 As is now 3.26 Å away), and lies 1.1 Å off the site.", "The defect's own relaxation in DD-RSH-CAM gained 0.01 eV at +2, 0.00 eV at +1, 0.01 eV at 0, 0.03 eV at −1 and 0.06 eV at −2.", "At a charge of +2 the defect can capture an electron from the conduction-band bottom, which frees 0.96 eV. The atoms then move, by 2.3 amu^½ Å in mass-weighted distance, and give 0.19 eV to phonons, so the emission peaks at 0.77 eV. Of that relaxation, 0.03 eV is the correction for the cell's size, mostly for the ions' polarisation beyond it. The motion and its forces are only those within the cell. By the forces that set off that motion, the phonons' mean energy is 23 meV, and so the Huang–Rhys factor is 8.0. That makes the band 0.16 eV wide at half its height in the cold, and 0.24 eV at 300 K. The two states' parabolas cross 0.79 eV up, which is the classical barrier to capture without light. Any error in DD-RSH-CAM's gap passes into these energies. Stiff modes rule the phonons' mean energy, so the Huang–Rhys factor is a lower bound. This hybrid's light, as it's calculated here, wasn't checked against measurement."]}, "run_times": ["HSE06 single point, with a search for lower states, in our DFT code, 2 runs (64 atoms): 180 to 850 s each on 8 vCPUs (AMD EPYC, Intel Xeon).", "HSE06 relaxation, with a search for lower states, in our DFT code, 7 runs (64 atoms): 117 to 765 s each on 8 vCPUs (AMD EPYC, Intel Xeon).", "HSE06 band edges of the host in our DFT code, 2 runs (16 atoms): 17 to 40 s each on 16 vCPUs (AMD EPYC, Intel Xeon).", "HSE06 relaxation of the host's own cell in our DFT code (16 atoms): 37 s on 16 vCPUs (Intel Xeon).", "DD-RSH-CAM single point, with a search for lower states, in our DFT code, 2 runs (64 atoms): 259 to 1,093 s each on 8 vCPUs (AMD EPYC, Intel Xeon).", "DD-RSH-CAM relaxation, with a search for lower states, in our DFT code, 7 runs (64 atoms): 169 to 1,154 s each on 8 vCPUs (AMD EPYC, Intel Xeon).", "DD-RSH-CAM band edges of the host in our DFT code (16 atoms): 20 s on 16 vCPUs (AMD EPYC).", "DD-RSH-CAM relaxation of the host's own cell in our DFT code (16 atoms): 61 s on 8 vCPUs (AMD EPYC).", "DD-RSH-CAM band edges of the host in our DFT code (16 atoms): 48 s on 8 vCPUs (AMD EPYC).", "HSE06 single point of a reference in our DFT code, 2 runs (4 atoms): 9 to 23 s each on 8 vCPUs (AMD EPYC).", "r²SCAN single point, with a search for lower states, in our DFT code, 4 runs (64 atoms): 52 to 169 s each on 8 vCPUs (AMD EPYC, Intel Xeon).", "r²SCAN single point of a reference in our DFT code, 2 runs (4 atoms): 3 to 4 s each on 8 vCPUs (AMD EPYC).", "G₀W₀ of the host in our DFT code (16 atoms): 36 s on 16 vCPUs (Intel Xeon).", "G₀W₀ of a doped supercell in our DFT code, 2 runs (64 atoms): 87 to 101 s each on 16 vCPUs (AMD EPYC, Intel Xeon)."]}